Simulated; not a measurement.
{"formula": "SrCu2SiS4", "space_group": "I-42m", "property": "elastic stiffness", "method": {"name": "r²SCAN, from the stresses under strains of about 1% with the atoms relaxed, at 0 K", "program": "dft", "known_error": "In our tests of r²SCAN on semiconductors and insulators without moments, the bulk modulus was typically 6% from the measured one (167 crystals), and the shear modulus 4%, mostly too high (57)."}, "notes": ["The constants are the independent ones, in Voigt's notation, with x along a and y in the plane of a and b.", "The first three moduli are a polycrystal's, as Hill's means of Reuss's and Voigt's bounds, and they give the sound speeds and the Debye temperature. The hydrostatic bulk modulus is a single crystal's, in the limit of zero pressure. The minimum conductivity is Cahill's estimate of what vibrations alone would carry in the same solid fully disordered, at high temperature, and isn't the crystal's.", "An elastically stable crystal can still have unstable vibrations.", "The remaining notes are on the crystal's structure and ground state.", "r²SCAN puts Cu's and Ag's filled d levels too high, so such a compound's gap is typically 0.6 to 1.1 eV too narrow, and can close."], "structure": {"cell": {"a": 6.21, "c": 8.189}, "sites": [["Sr", "2a", 0, 0, 0], ["Cu", "4d", 0, 0.5, 0.25], ["Si", "2b", 0, 0, 0.5], ["S", "8i", 0.1953, 0.1953, 0.3467]], "relaxed_in": "r²SCAN", "starting_structure": "a calculated one from the Alexandria database"}, "values": {"bulk_modulus_GPa": 65.0, "shear_modulus_GPa": 23.1, "young_modulus_GPa": 62.1, "poisson_ratio": 0.34, "elastically_stable": true, "elastic_constants_GPa": {"C11": 111, "C12": 72.1, "C13": 55.5, "C33": 58.5, "C44": 30.0, "C66": 35.6}, "density_g_per_cm3": 3.9, "hydrostatic_bulk_modulus_GPa": 58.2, "bulk_modulus_bounds_GPa": [58.2, 71.8], "shear_modulus_bounds_GPa": [20.7, 25.6], "universal_anisotropy_index": 1.4, "bulk_over_shear_modulus": 2.81, "young_moduli_along_x_y_z_GPa": [51.8, 51.8, 24.8], "linear_compressibilities_along_x_y_z_per_TPa": [0.66, 0.66, 15.8], "longitudinal_sound_speed_km_per_s": 4.96, "transverse_sound_speed_km_per_s": 2.44, "mean_sound_speed_km_per_s": 2.74, "debye_temperature_K": 301, "minimum_lattice_thermal_conductivity_W_per_m_K": 0.75}, "measured": ["Measured on Cu2SrSiS4 (trigonal): density 3.825 g/cm³ (from X-ray cell).", "Measured on Cu2SrSiS4 (phase not stated): density 3.825 g/cm³ (X-ray density, trigonal)."], "ground_state": {"method": "r²SCAN", "program": "dft", "energy_above_hull_meV_per_atom": 31, "magnetic_order": "none"}, "run_times": {"this_property": ["r²SCAN relaxation in a fixed cell for the elastic constants, 2 runs (8 atoms, 5×5×5 k-mesh, 5 steps): 11 to 14 s each on 16 vCPUs (AMD EPYC).", "r²SCAN relaxation in a fixed cell for the elastic constants, 3 runs (8 atoms, 5×5×5 k-mesh): from 14 s (3 steps) to 23 s (4 steps) on 4 vCPUs, summing to 60 s.", "Together these used 11 vCPU-minutes."]}}